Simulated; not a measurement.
{"formula": "Y3Mg3Zn2Ga", "space_group": "P-62m", "property": "optical response and colour of a metal", "method": {"name": "r²SCAN", "program": "dft", "known_error": "In our tests on 21 metals, its reflectance near 633 nm missed the measured one by 4 percentage points in the median, but by 19 to 28 in copper, TiN and AuAl₂, and in an earlier test by 38 in VN."}, "notes": ["The spectrum is that of independent particles, without local fields or spin–orbit coupling. The free electrons' damping isn't calculated, but taken as 0.1 eV. The transitions between bands are smeared by 0.1 eV, and their lifetimes, which would smooth peaks and dips, are left out.", "A reflectance is a flat surface's at normal incidence, and the colour is that of its mirror reflection in daylight. They and ε are means over polarisations. The film is free-standing and has that mean ε, and the sunlight is AM1.5G. The sphere is far smaller than the wavelength, and a value for a range is a mean over photon energy. The dip is the lowest clear local minimum from 390 to 750 nm, and its place is only rough.", "The lowest plasmon is taken as the first energy at which ε₁ rises through zero with an ε₂ under 2, or under 5 if that zero is sharp. The strongest peak of energy loss can lie far higher. Over 8 eV ε₁ often grazes zero, so the plasmon can be many eV wide, and another zero could have counted. Its energy hasn't been tested against measurement."], "values": {"unscreened_plasma_energy_of_free_electrons_eV": 3.09, "least_unscreened_plasma_energy_over_polarisations_eV": 2.66, "polarisation_of_plasmon_and_onset": "along c", "lowest_plasmon_eV": 12.52, "interband_onset_eV": null, "reflectance_percent": {"450 nm": 58, "550 nm": 62, "633 nm": 62, "650 nm": 62}, "permittivity_at_633_nm": {"ε1": -7.0, "ε2": 22}, "dip_in_reflectance": {"wavelength_nm": 400, "reflectance_percent": 51}, "interband_ε2": {"0.5 eV": 60, "0.75 eV": 32, "1 eV": 31, "1.25 eV": 34, "1.5 eV": 28, "2 eV": 22, "3 eV": 7.9, "5 eV": 6.4}, "plasmonic_quality_−ε1/ε2_at_633_nm": 0.32, "colour_CIELAB": {"L*": 83, "a*": -1, "b*": 4, "C*": 4}, "sunlight_absorbed_by_an_opaque_piece_percent": 39, "daylight_through_a_10_nm_film_percent": 25, "width_of_hyperbolic_range_eV": 0.0, "absorption_of_a_small_sphere_in_water_um2_per_um3": {"400 to 700 nm": 20, "700 to 1350 nm": 4.8}, "mean_interband_ε2_from_800_to_2500_nm": 35}, "structure": {"cell": {"a": 7.391, "c": 4.317}, "sites": [["Y", "3f", 0.4158, 0, 0], ["Mg", "3g", 0.7575, 0, 0.5], ["Zn", "2d", "1/3", "2/3", 0.5], ["Ga", "1a", 0, 0, 0]], "relaxed_in": "r²SCAN", "starting_structure": "a calculated one from the Open Quantum Materials Database"}, "ground_state": {"method": "r²SCAN", "program": "dft", "energy_above_hull_meV_per_atom": 42, "magnetic_order": "none"}, "notes_on_the_results": {"notes": ["The free electrons' plasma energy is 3.09 eV (2.7 across c and 3.8 along c). The plasmon is given for light polarised along c, where the crystal conducts best. That polarisation's ε₁ first rises through zero at 0.87 eV, but with an ε₂ of 19 that is too damped to count as a plasmon. The lowest zero that is sharp, or has little loss, is the plasmon at 12.52 eV.", "Up to 8 eV, the mean ε₂ of the transitions between bands has a local peak of 7.1 at 4.5 eV. For light polarised along c, the ε₂ of the transitions between bands is already over 1 at 0.3 eV, the lowest energy that is looked at, so no onset is given. A clear window, in which it stays under 1 just above the plasmon, is looked for only where the plasmon lies under 5 eV.", "At 633 nm, depending on the polarisation, it reflects 64% across c and 58% along c, a contrast of 6 points.", "Between 0.5 and 5 eV, a small sphere of it in water absorbs with its most prominent peak at 3.60 eV, where its cross-section for each volume is 69 μm² per μm³ and ε is −2.5 + 4.8i for the polarisation that absorbs most. The sphere's plasmon needs ε₁ near −3.5 and a small ε₂.", "From 3.02 eV to 3.20 eV, ε₁ is negative for one polarisation and positive for another, and that is the widest of several such stretches. But to count as hyperbolic it has to be larger in size than ε₂ in both, and no such range is 0.05 eV wide. Within that stretch it comes nearest at 3.12 eV, where ε is −5.7 + 7.7i across c and 2.0 + 9.7i along c."]}, "run_times": {"this_property": ["r²SCAN single point with independent-particle optics (9 atoms, 360 k-points, 124 bands, k·p interpolation between the k-points): 85 s on 4 vCPUs (AMD EPYC)."]}}